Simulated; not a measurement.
{"formula": "Y4RuAl", "space_group": "C2/c", "property": "optical response and colour of a metal", "method": {"name": "r²SCAN", "program": "dft", "known_error": "In our tests on 21 metals, its reflectance near 633 nm missed the measured one by 4 percentage points in the median, but by 19 to 28 in copper, TiN and AuAl₂, and in an earlier test by 38 in VN."}, "notes": ["The spectrum is that of independent particles, without local fields or spin–orbit coupling. The free electrons' damping isn't calculated, but taken as 0.1 eV. The transitions between bands are smeared by 0.1 eV, and their lifetimes, which would smooth peaks and dips, are left out.", "A reflectance is a flat surface's at normal incidence, and the colour is that of its mirror reflection in daylight. They and ε are means over polarisations. The film is free-standing and has that mean ε, and the sunlight is AM1.5G. The sphere is far smaller than the wavelength, and a value for a range is a mean over photon energy.", "The lowest plasmon is taken as the first energy at which ε₁ rises through zero with an ε₂ under 2, or under 5 if that zero is sharp. The strongest peak of energy loss can lie far higher. Over 8 eV ε₁ often grazes zero, so the plasmon can be many eV wide, and another zero could have counted. Its energy hasn't been tested against measurement."], "structure": {"cell": {"a": 8.573, "b": 12.676, "c": 6.21, "beta": 107.12}, "sites": [["Y", "8f", 0.1067, 0.1686, 0.0429], ["Y", "8f", 0.2095, 0.4214, 0.4048], ["Ru", "4e", 0, 0.0015, 0.25], ["Al", "4e", 0, 0.6249, 0.25]], "relaxed_in": "r²SCAN", "starting_structure": "a guess, made by putting other elements into a known structure and scaling its cell"}, "values": {"unscreened_plasma_energy_of_free_electrons_eV": 2.23, "least_unscreened_plasma_energy_over_polarisations_eV": 1.89, "polarisation_of_plasmon_and_onset": "in the direction in which the crystal conducts best", "lowest_plasmon_eV": 12.33, "interband_onset_eV": null, "reflectance_percent": {"450 nm": 48, "550 nm": 48, "633 nm": 50, "650 nm": 51}, "permittivity_at_633_nm": {"ε1": -1.0, "ε2": 14}, "interband_ε2": {"0.5 eV": 72, "0.75 eV": 41, "1 eV": 31, "1.25 eV": 23, "1.5 eV": 20, "2 eV": 14, "3 eV": 12, "5 eV": 5.9}, "plasmonic_quality_−ε1/ε2_at_633_nm": 0.07, "colour_CIELAB": {"L*": 75, "a*": 1, "b*": 0, "C*": 1}, "sunlight_absorbed_by_an_opaque_piece_percent": 45, "daylight_through_a_10_nm_film_percent": 31, "width_of_hyperbolic_range_eV": 0.0, "absorption_of_a_small_sphere_in_water_um2_per_um3": {"400 to 700 nm": 18, "700 to 1350 nm": 6.6}, "mean_interband_ε2_from_800_to_2500_nm": 34}, "ground_state": {"method": "r²SCAN", "program": "dft", "energy_above_hull_meV_per_atom": 53, "magnetic_order": "none"}, "notes_on_the_results": {"notes": ["The free electrons' plasma energy is 2.23 eV (2.6 at 14° from c, 2.1 at 31° from a and 1.9 along b). The plasmon is given for light polarised in the direction in which the crystal conducts best. With the transitions between bands, the lowest plasmon lies at 12.33 eV, where that polarisation's ε₁ rises through zero and ε₂, with the free electrons' part, is 0.53.", "For light polarised in the direction in which the crystal conducts best, the ε₂ of the transitions between bands is already over 1 at 0.3 eV, the lowest energy that is looked at, so no onset is given. A clear window, in which it stays under 1 just above the plasmon, is looked for only where the plasmon lies under 5 eV.", "At 633 nm, by axis, ε is −1.7 + 14i along b, −1.7 + 14i nearly perpendicular to the ab plane and 0.34 + 15i at 8° from a. Depending on the polarisation, the reflectance runs from 48 to 51%, a contrast of 2 points by the unrounded values.", "The absorption of a small sphere of it in water has no strong, clear peak between 0.5 and 5 eV, but rises to 86 μm² per μm³ by 5 eV. The sphere's plasmon needs ε₁ near −3.5 and a small ε₂.", "From 1.34 eV to 2.80 eV, ε₁ is negative for one polarisation and positive for another, and that is the widest of several such stretches. But to count as hyperbolic it has to be larger in size than ε₂ in both, and no such range is 0.05 eV wide. Within that stretch it comes nearest at 2.53 eV, where ε is −2.3 + 12i at 6° from c and 2.5 + 13i nearly perpendicular to the bc plane."]}, "run_times": {"this_property": ["r²SCAN single point with independent-particle optics (12 atoms, 200 k-points, 100-point k-mesh for the optics, 203 bands, k·p interpolation between the k-points): 47 s on 16 vCPUs (AMD EPYC)."]}}